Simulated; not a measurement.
{"formula": "GaTi3N2", "space_group": "P6_3/mmc", "property": "surface energy and work function", "of": {"face": "(1 0 -1 0)", "termination": "0.5 Ga (out of GaTi), with Ti (out of TiN) at 0.87 Å, N (out of TiN) at 1.73 Å, Ga0.5Ti (out of GaTi) at 2.60 Å and TiN at 3.46 Å beneath it as cut"}, "method": {"name": "r²SCAN on a slab", "program": "dft", "known_error": "In our r²SCAN tests, work functions were 0.2 eV too low on average and up to 0.7 (37 faces of 16 crystals), and five elements' mean surface energies within 21% of measurement; compounds' are untested."}, "notes": ["The surface stress is rough: in our test on one face of a metal, it went from 0.8 to 1.9 N/m with the mesh and the thickness.", "The cut isn't flat, but goes round some atoms.", "The cut breaks 36.8 Ti–Ti (2.93 to 3.00 Å), 14.7 Ti–N (2.06 to 2.13 Å), 7.4 Ga–Ga (3.00 Å) and 7.4 Ga–Ti (2.77 Å) bonds per nm², for the two new faces together.", "The slab is bare and stoichiometric. A learned potential (PET-OMat) chose its cut and starting positions, from which r²SCAN relaxed it. A reconstruction may have been missed, and no other thickness was tried."], "values": {"surface_energy_J_per_m2": 1.69, "work_function_eV": 3.56, "tensile_surface_stress_averaged_over_directions_N_per_m": 1.9, "outer_atoms_move_out_from_slab_middle_A": {"Ga": -0.26}}, "structure": {"cell": {"a": 2.998, "c": 18.118}, "sites": [["Ga", "2b", 0, 0, 0.25], ["Ti", "2a", 0, 0, 0], ["Ti", "4f", "1/3", "2/3", 0.1308], ["N", "4f", "1/3", "2/3", 0.5687]], "relaxed_in": "r²SCAN", "starting_structure": "a calculated one from the Open Quantum Materials Database", "slab": {"atoms": 48, "thickness_A": 10.4, "surface_cell": {"a": 3.0, "b": 18.12, "gamma": 90.0}}}, "ground_state": {"method": "r²SCAN", "program": "dft", "energy_above_hull_meV_per_atom": 21, "magnetic_order": "none"}, "run_times": {"this_property": ["The learned potential PET-OMat, first guess at the structure, which DFT may not use (12 atoms): 9 s on 4 vCPUs (Intel Xeon).", "The learned potential PET-OMat, screening and relaxations of candidate slabs, 4 runs: from 25 s (at most 112 atoms, 1 face) to 3.5 min (at most 112 atoms, 13 faces) on 16 vCPUs, summing to 6.4 min.", "r²SCAN relaxation in a fixed cell (48 atoms, 26 k-points, cell with vacuum, 6 steps): 4.9 min on 4 vCPUs (Intel Xeon Platinum 8488C).", "r²SCAN relaxation in a fixed cell (48 atoms, 26 k-points, cell with vacuum, 6 steps): 85 s on 16 vCPUs (AMD EPYC).", "r²SCAN single point, 2 runs (48 atoms, 57 k-points, cell with vacuum): 35 s to 4.8 min each on 16 vCPUs.", "r²SCAN single point, 3 runs (12 atoms): from 32 s (1,444 k-points) to 2.0 min (1,482 k-points) on 4 vCPUs (Intel Xeon), summing to 3.7 min.", "r²SCAN relaxation in a fixed cell (12 atoms, 169 k-points, cell with vacuum, 4 steps): 12 s on 16 vCPUs (AMD EPYC).", "r²SCAN single point (12 atoms, 361 k-points, cell with vacuum): 25 s on 4 vCPUs (AMD EPYC).", "Together these used 4.2 vCPU-hours.", "These runs were for 3 cuts of its faces together."]}}